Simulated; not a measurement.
{"formula": "C11H13CuN5O4", "space_group": "P-1", "property": "band gap and magnetic moments under pressure", "method": {"name": "r²SCAN+rVV10, from cells of slightly less and more volume with the shape and atoms relaxed, at 0 K", "program": "dft", "known_error": "In our tests of r²SCAN on nine mostly stiff crystals without moments, the gap's dE/d ln V was on average 1.0 eV from the measured one and its dE/dP 7 meV per GPa, though a soft crystal's error per GPa can be many times that, and those tests say nothing of a magnet's slopes."}, "notes": ["Its molecules, chains or layers are only weakly bound to one another, so the modulus, and any slope per GPa, is rough.", "The remaining notes are on the crystal's structure and ground state.", "r²SCAN binds monovalent Cu in oxides too weakly against divalent Cu and the metal, by about 0.1 eV for each Cu atom in our test against measurement. So it makes Cu₂O unstable against CuO and Cu, though the real one is stable.", "Without a U, the gap in r²SCAN+rVV10 of a compound with moments on an open d shell can be several times too narrow.", "r²SCAN+rVV10 can choose the wrong magnetic order, or give one to a crystal that really has none."], "caution": "Some of these results are doubtful; see the notes after them.", "values": {"gap_slope_with_pressure_meV_per_GPa": -10.7, "gap_slope_with_log_volume_eV": 0.2, "least_direct_gap_slope_with_log_volume_eV": 0.14, "log_moment_slope_with_log_volume": null, "hydrostatic_bulk_modulus_GPa": 18.2}, "structure": {"cell": {"a": 7.845, "b": 8.466, "c": 10.969, "alpha": 69.05, "beta": 76.42, "gamma": 66.3}, "sites": [["Cu", "2i", 0.0003, 0.361, 0.1015], ["C", "2i", 0.0883, 0.9777, 0.7388], ["C", "2i", 0.1083, 0.8256, 0.4032], ["C", "2i", 0.13, 0.2797, 0.6309], ["C", "2i", 0.1423, 0.9879, 0.3523], ["C", "2i", 0.2137, 0.5722, 0.0981], ["C", "2i", 0.2884, 0.9954, 0.4025], ["C", "2i", 0.2931, 0.3085, 0.8934], ["C", "2i", 0.3313, 0.6998, 0.5337], ["C", "2i", 0.3507, 0.5984, 0.1584], ["C", "2i", 0.3671, 0.7844, 0.1004], ["C", "2i", 0.4832, 0.1999, 0.8409], ["O", "2i", 0.1584, 0.441, 0.1641], ["O", "2i", 0.1657, 0.6772, 0.9875], ["O", "2i", 0.224, 0.4722, 0.8278], ["O", "2i", 0.2229, 0.2302, 0.0027], ["N", "2i", 0.0172, 0.1099, 0.2624], ["N", "2i", 0.04, 0.1492, 0.6562], ["N", "2i", 0.1997, 0.6761, 0.4922], ["N", "2i", 0.3435, 0.1375, 0.363], ["N", "2i", 0.3789, 0.8468, 0.4957], ["H", "2i", 0.1306, 0.3557, 0.5274], ["H", "2i", 0.0569, 0.3739, 0.6886], ["H", "2i", 0.2014, 0.9222, 0.7992], ["H", "2i", 0.2331, 0.8883, 0.1165], ["H", "2i", 0.2742, 0.2075, 0.6538], ["H", "2i", 0.2743, 0.2525, 0.2959], ["H", "2i", 0.3111, 0.5679, 0.2646], ["H", "2i", 0.4093, 0.5863, 0.609], ["H", "2i", 0.401, 0.814, -0.0061], ["H", "2i", 0.4401, 0.1383, 0.4114], ["H", "2i", 0.4862, 0.4926, 0.1453], ["H", "2i", 0.497, 0.0583, 0.8694], ["H", "2i", 0.5005, 0.2524, 0.734]], "relaxed_in": "r²SCAN+rVV10", "starting_structure": "a measured one from the Crystallography Open Database"}, "ground_state": {"method": "r²SCAN+rVV10", "program": "dft", "energy_above_hull_meV_per_atom": 170, "band_gap_eV": 1.57, "magnetic_order": "antiferromagnetic"}, "notes_on_the_results": {"notes": ["With 2% less and more volume (steps of 0.02 in ln V), and the shape and atoms relaxed, in the same magnetic order, the pressure changes by +0.40 and −0.33 GPa, which is a bulk modulus of 18.2 GPa. Each 1% of volume changes a by 0.13%, b by 0.22% and c by 0.61%, and the angles too.", "The r²SCAN+rVV10 gap changes by −4 meV when squeezed and by +4 meV when stretched, so dE/d ln V is 0.20 eV and dE/dP is −10.7 meV per GPa.", "The least direct gap changes by −3 meV when squeezed and by +3 meV when stretched, so its dE/d ln V is 0.14 eV and its dE/dP is −7.9 meV per GPa.", "The moments are too weak for a slope, at 0.032 μB per atom. From the squeezed cell to the stretched one, the integral of the spin density's size is 0.032, 0.032 and 0.032 μB per atom.", "A slope of under 1 eV in the volume is within the method's error, so even its sign is unsure."]}, "run_times": {"this_property": ["r²SCAN+rVV10 relaxation in a fixed cell, 11 runs (68 atoms, 80 k-points, spin-polarised): from 1.7 min (1 step) to 12 min (11 steps) on 16 vCPUs (AMD EPYC), summing to 76 min.", "r²SCAN+rVV10 single point with band energies, 3 runs (68 atoms, 80 k-points, bands at 23 k-points, spin-polarised): 2.0 to 2.3 min each on 16 vCPUs (AMD EPYC), summing to 6.4 min.", "Together these used 22 vCPU-hours."]}}